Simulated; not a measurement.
{"formula": "TlUSe2Cl", "space_group": "P2_1/m", "property": "band gap", "method": {"name": "HSE06, without phonons or spin–orbit coupling", "program": "dft", "known_error": "We have no test on such magnets, and in our tests on four magnetic dioxides of actinides HSE06 missed the measured gap by 0.3 eV on average."}, "notes": ["Whether the gap is direct is judged in the zone of the magnetic cell, which is twice as large as the crystal's primitive cell and folds its bands.", "Spin–orbit coupling, which is left out, may narrow this gap.", "In our tests on 202 insulators with thallium, it took 0.15 eV off the gap in the median, and up to 1.0.", "HSE06 with spin–orbit coupling isn't set up here for magnets.", "The remaining notes are on the crystal's structure and ground state.", "A partly filled 5f shell has several states in r²SCAN, and a calculation can end in one that is up to 0.1 eV per atom above the lowest, with another gap and another ranking of the magnetic orders.", "The ground state's moments on uranium are the spins alone, without the orbital moments that spin–orbit coupling brings. The real moments on uranium, and their order, may be quite different, or they may vanish.", "r²SCAN puts the filled 5f levels of uranium too high and the empty ones too low, so the real gap may be much wider than r²SCAN's.", "r²SCAN+rVV10 can choose the wrong magnetic order, or give one to a crystal that really has none."], "caution": "The crystal's structure or ground state is in some doubt; see the notes after the results.", "values": {"band_gap_eV": 2.34, "gap_type": "indirect", "least_direct_gap_eV": 2.46, "band_gap_with_spin_orbit_eV": null}, "structure": {"cell": {"a": 8.725, "b": 4.202, "c": 8.899, "beta": 105.82}, "sites": [["Tl", "2e", 0.1887, 0.25, 0.2501], ["U", "2e", 0.686, 0.25, 0.1631], ["Se", "2e", 0.116, 0.25, 0.8737], ["Se", "2e", 0.5403, 0.25, 0.8307], ["Cl", "2e", 0.7986, 0.25, 0.4626]], "relaxed_in": "r²SCAN+rVV10", "starting_structure": "a calculated one from the Alexandria database"}, "ground_state": {"method": "r²SCAN+rVV10", "program": "dft", "energy_above_hull_meV_per_atom": 29, "band_gap_eV": 0.49, "magnetic_order": "antiferromagnetic"}, "notes_on_the_results": {"notes": ["The remaining notes are on the crystal's structure and ground state.", "The crystal's relaxation moved far from the starting structure.", "Against the structure on which the magnetic orders were first compared, the lowest one's relaxation strains the crystal by up to 1.9%."]}, "run_times": {"this_property": ["HSE06 single point with band energies, 2 runs (20 atoms, 18 k-points, bands at 8 k-points, spin-polarised): 27 min each on 32 vCPUs (AMD EPYC).", "PBEsol+U single point, 2 runs (20 atoms, 6 k-points, spin-polarised): 35 s to 5.7 min each on 4 vCPUs (AMD EPYC).", "PBEsol+U search for the lowest filling of the orbitals (20 atoms, 6 k-points, spin-polarised, light settings): 7.0 min on 4 vCPUs (AMD EPYC).", "Together these used 30 vCPU-hours."]}}